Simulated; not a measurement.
{"formula": "RbNaPuS3", "space_group": "P2_1/m", "property": "orbital make-up of the electronic states", "method": {"name": "r²SCAN+rVV10, with Löwdin's projections of the states", "program": "our DFT code", "known_error": "In our tests on 61 crystals, our DFT code and VASP agreed within 0.05 eV on a centre and 1 point on a share nine times in ten, but another choice of orbitals often changes a share by 10 to 60% of itself, and typically moves a centre by 0.1 eV, or by 0.3 for an early metal's d and 0.7 for a metal's p."}, "notes": ["Our DFT code projects the states on free atoms' orbitals, made orthogonal by Löwdin's method, and our own script averages over energy, so counts and shares are approximate.", "A shell's centre is the mean energy of the middle 80% of its filled states, over all its element's atoms, and its marks are the means around their 10% and 90% points. Its count includes its share of the bonds, so a formally empty shell has one too.", "Energies are from the valence-band top, and states are counted down to −12 eV, or −17 for Rb 4p, Pu 6d and S 3p. A shell may have gaps between its marks, so its centre is a mean and needn't be a level. Weight in a distant band can pull a mark far out, and the centre too.", "In reality the 5f states of Pu are much changed by spin–orbit coupling and by correlation, which are left out, so their figures are only a rough guide.", "The shares of the highest filled and the lowest empty state are means over any states that are degenerate with them. Those within 0.3 eV can differ, since a flatter band nearby can outweigh that state.", "The rest of the states lies in shells that aren't named, such as most elements' outer s, or in no orbital, as between the atoms. Most metals' empty p shells aren't projected on, so their neighbours' counts and shares take in part of that weight.", "The d shell of Pu is wide enough to take in part of the neighbours' states, so its weight in the filled states can be too high.", "These states are calculated without spin–orbit coupling, which would split Rb 4p.", "The remaining notes are on the crystal's structure and ground state.", "A partly filled 5f shell has several states in r²SCAN, and a calculation can end in one that is up to 0.1 eV per atom above the lowest, with another gap and another ranking of the magnetic orders.", "r²SCAN puts the filled 5f levels of plutonium too high and the empty ones too low, so the real gap may be much wider than r²SCAN's.", "r²SCAN+rVV10 can choose the wrong magnetic order, or give one to a crystal that really has none."], "caution": "The crystal's structure or ground state is in some doubt; see the notes after the results.", "structure": {"cell": {"a": 8.057, "b": 4.099, "c": 9.822, "beta": 89.83}, "sites": [["Rb", "2e", 0.0643, 0.25, 0.3272], ["Na", "2e", 0.7078, 0.25, 0.0073], ["Pu", "2e", 0.4316, 0.25, 0.6775], ["S", "2e", 0.1731, 0.25, 0.8273], ["S", "2e", 0.4263, 0.25, 0.1841], ["S", "2e", 0.6877, 0.25, 0.4854]], "relaxed_in": "r²SCAN+rVV10", "starting_structure": "a calculated one from the Alexandria database"}, "values": {"filled_shells": {"Rb 4p": {"electrons_per_atom": 6.0, "centre_eV": -10.39, "lower_mark_eV": -11.1, "upper_mark_eV": -10.1}, "Pu 6d": {"electrons_per_atom": 2.4, "centre_eV": null, "lower_mark_eV": null, "upper_mark_eV": -1.3}, "Pu 5f": {"electrons_per_atom": 5.0, "centre_eV": -1.28, "lower_mark_eV": -2.2, "upper_mark_eV": -0.4}, "S 3p": {"electrons_per_atom": 4.7, "centre_eV": -1.74, "lower_mark_eV": -3.0, "upper_mark_eV": -0.6}}, "shares_within_0.3_eV_of_the_valence_band_top_percent": {"Pu 5f": 53, "S 3p": 43, "Pu 6d": 1, "the rest": 3}, "shares_within_0.3_eV_of_the_conduction_band_bottom_percent": {"Pu 5f": 84, "S 3p": 11, "Pu 6d": 2, "the rest": 2}, "shares_of_the_highest_filled_state_percent": {"S 3p": 61, "Pu 5f": 36, "the rest": 2}, "shares_of_the_lowest_empty_state_percent": {"Pu 5f": 92, "S 3p": 5, "Pu 6d": 2, "the rest": 2}, "other_spins_edge_below_the_valence_band_top_eV": 0.59, "other_spins_edge_above_the_conduction_band_bottom_eV": 1.29, "top_and_bottom_have_opposite_spins": false}, "ground_state": {"method": "r²SCAN+rVV10", "program": "our DFT code", "energy_above_hull_meV_per_atom": 51, "magnetic_order": "ferromagnetic", "kind_of_order_is_decided_in_this_method": false}, "notes_on_the_results": {"notes": ["Part of Pu 6d lies far down, among the s bands, which pull its lower mark down to −11.9 eV, and can pull its centre too, which comes out at −4.19 eV, so neither is given as a value.", "The highest energy at which Rb 4p holds most of the states is −9.89 eV, and the next band begins 6.20 eV above that.", "The remaining notes are on the crystal's structure and ground state.", "The ground state's moments on plutonium are the spins alone, without the orbital moments that spin–orbit coupling brings. The real moments on plutonium, and their order, may be quite different, or they may vanish.", "The magnetic order is undecided, since the lowest states are too close to rank with confidence."]}, "run_times": {"this_property": ["Our DFT code, r²SCAN+rVV10 single point with density of states (12 atoms, 84 k-points, 588-point k-mesh for the density of states, spin-polarised): 94 s on 16 vCPUs (Intel Xeon)."]}}